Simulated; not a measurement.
{"formula": "SrLaPt4", "space_group": "F-43m", "property": "relaxed structure and formation energy", "method": {"name": "r²SCAN", "program": "our DFT code", "known_error": "On alloys and other crystals with few anions or none in our tests, it missed measured formation enthalpies by 0.05 eV per atom and volumes by 1.5% on average. Its competing phases and elements may have used any of our builds. Put on one zero, their energies agreed within 0.13 meV per atom in nine of ten, but about one magnetic run in fifty ended in another state."}, "notes": ["A learned potential took the relaxation's first steps, and DFT finished it. No distortion of lower symmetry was looked for, except any that an order of spins or orbitals brings, so the crystal may be unstable against one.", "The values with spin–orbit coupling rest on a further run, with no atom moved. All the others leave it out. In our tests on six compounds, our DFT code and VASP differed by 0.01 eV per atom on average in the coupling's effect on the formation energy.", "The hull is built from a list of measured and predicted phases of these elements, in the same method. Most of those were relaxed by a learned potential and then loosely by DFT, which in a few left the potential's cell as it was.", "In our tests the cohesive energies of 22 transition metals missed by 0.4 eV per atom on average, and a compound carries its elements' errors in proportion.", "The states at the Fermi level are averaged over about 0.1 eV.", "The formation energy is relative to fcc Sr (ferromagnetic in r²SCAN, unlike the real metal; the moments lower that metal by about 8 meV per Sr atom), double hcp La and fcc Pt.", "Our list of phases has no other structure of this formula, so none was compared."], "structure": {"cell": {"a": 7.817}, "sites": [["Sr", "4a", 0, 0, 0], ["La", "4c", 0.25, 0.25, 0.25], ["Pt", "16e", 0.6252, 0.6252, 0.6252]], "relaxed_in": "r²SCAN", "before_relaxation": {"source": "a calculated one from the Alexandria database", "space_group": "F-43m", "cell": {"a": 7.866}, "sites": [["Sr", "4a", 0, 0, 0], ["La", "4c", 0.25, 0.25, 0.25], ["Pt", "16e", 0.6251, 0.6251, 0.6251]]}}, "values": {"formation_energy_eV_per_atom": -1.059, "energy_above_hull_meV_per_atom": 0, "cohesive_energy_eV_per_atom": 5.8, "band_gap_eV": 0.0, "states_at_fermi_level_per_eV_per_atom": 0.75, "unenhanced_sommerfeld_coefficient_mJ_per_K2_per_mol_of_atoms": 1.77, "density_g_per_cm3": 14.0, "volume_Å3_per_atom": 19.9, "magnetic_order": "none", "formation_energy_with_spin_orbit_eV_per_atom": -1.027, "band_gap_with_spin_orbit_eV": 0.0, "states_at_fermi_level_with_spin_orbit_per_eV_per_atom": 0.8, "dimensions_of_bonding": 3, "is_polar": false, "nearest_neighbours_Å": {"Pt–Pt": 2.76, "La–Pt": 3.24, "Sr–Pt": 3.24}, "neighbours": {"Sr": "12 Pt at 3.24 Å and 4 La at 3.38 Å", "La": "12 Pt at 3.24 Å and 4 Sr at 3.38 Å", "Pt": "6 Pt (3 at 2.76 and 3 at 2.77 Å), 3 Sr at 3.24 Å and 3 La at 3.24 Å [icosahedron]"}, "lowest_mixture_of_other_formulas": [{"formula": "SrPt2", "space_group": "Fd-3m", "share_of_atoms": 0.5, "formation_energy_eV_per_atom": -0.946, "structure_is_from": "the Materials Project"}, {"formula": "La7Pt16", "space_group": "I-42m", "share_of_atoms": 0.383, "formation_energy_eV_per_atom": -1.148, "structure_is_by_analogy": true}, {"formula": "La3Pt4", "space_group": "R-3", "share_of_atoms": 0.117, "formation_energy_eV_per_atom": -1.23, "structure_is_from": "the Materials Project"}], "energy_above_that_mixture_meV_per_atom": -2}, "notes_on_the_results": {"notes": ["The relaxed crystal is itself among the listed phases, one from Alexandria.", "No lower state came from starting with parallel spins."]}, "run_times": {"relaxation_and_ground_state": ["The learned potential PET-MAD, first guess at the structure, which DFT may not use (6 atoms): 11 s on 4 vCPUs (AMD EPYC).", "Our DFT code, r²SCAN single point, 5 runs (6 atoms): from 6 s (7×7×7 k-mesh, light settings) to 12 s (7×7×7 k-mesh, spin-polarised, light settings) on 4 vCPUs (AMD EPYC), summing to 42 s.", "Our DFT code, r²SCAN relaxation (6 atoms, 7×7×7 k-mesh, 4 steps): 13 s on 4 vCPUs (AMD EPYC).", "Our DFT code, r²SCAN single point with band energies (6 atoms, 7×7×7 k-mesh, bands at 72 k-points): 14 s on 4 vCPUs (AMD EPYC).", "Our DFT code, r²SCAN single point with density of states (6 atoms, 6×6×6 k-mesh, 12×12×12 k-mesh for the density of states): 15 s on 4 vCPUs (AMD EPYC).", "Our DFT code, r²SCAN+SOC single point with density of states (6 atoms, 6×6×6 k-mesh, 12×12×12 k-mesh for the density of states): 14 s on 16 vCPUs (AMD EPYC).", "Together these used 10 vCPU-minutes."]}}